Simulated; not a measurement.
{"formula": "ScNiRh4In2", "space_group": "P4/mmm", "property": "Bader charges", "method": {"name": "r²SCAN, with Bader's analysis of the density", "program": "our DFT code", "known_error": "In our tests on over 100 crystals, our DFT code's and VASP's mean charges of an element differed by 0.01 e in the median, and by about 0.3 e at most, in perchlorates, where our DFT code's match a calculation with all the electrons."}, "notes": ["Sites are numbered by element in the order of the structure's list, and are given only where an element's atoms differ by 0.05 e or more.", "A Bader charge is not an oxidation state: in a salt it's usually smaller, and in an alloy it also counts how the atoms share the space.", "Our own script averages the atoms' charges, and gives any maximum of the density on a bond between two like atoms of a non-metal or metalloid to those atoms.", "Electrons between the atoms, as in an electride, count as an atom's unless the density has a maximum there.", "The remaining notes are on the crystal's structure and ground state.", "r²SCAN can give a metal moments that are too large, or that the real one lacks, and can choose the wrong order."], "values": {"mean_charges_e": {"Sc": 1.6, "Ni": 0.25, "Rh": -0.74, "In": 0.56}, "charges_of_unlike_sites_e": {"In1": 0.65, "In2": 0.48}, "mean_basin_volumes_Å3": {"Sc": 9.7, "Ni": 11.7, "Rh": 18.1, "In": 14.8}}, "structure": {"cell": {"a": 4.423, "c": 6.299}, "sites": [["Sc", "1a", 0, 0, 0], ["Ni", "1d", 0.5, 0.5, 0.5], ["Rh", "4i", 0, 0.5, 0.2617], ["In", "1b", 0, 0, 0.5], ["In", "1c", 0.5, 0.5, 0]], "relaxed_in": "r²SCAN", "starting_structure": "a calculated one from the Open Quantum Materials Database"}, "ground_state": {"method": "r²SCAN", "program": "our DFT code", "energy_above_hull_meV_per_atom": 37, "magnetic_order": "antiferromagnetic"}, "run_times": {"this_property": ["Our DFT code, r²SCAN single point with Bader charges (16 atoms, 384 k-points, spin-polarised): 30 s on 16 vCPUs (AMD EPYC)."]}}